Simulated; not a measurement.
{"formula": "Ge2TeSe", "space_group": "Pmc2_1", "property": "dielectric response", "method": {"name": "r²SCAN perturbation theory for the field, and r²SCAN+rVV10 finite displacements for the vibrations, at 0 K", "program": "dft", "known_error": "In our tests against measurements, in r²SCAN, electronic permittivities of main-group and closed-shell compounds were typically 4% too high (65 crystals), and static ones over 40 were from 6 to 130% too high, the largest worst (8, mostly measured at room temperature)."}, "notes": ["In our tests on crystals that have gaps under 1.5 eV and no Pb or Bi, the electronic permittivity was up to 40% off.", "The indices and the reflectance, at normal incidence, hold well below the gap and above the vibrations, and the polarisability is by Clausius and Mossotti's relation. A single permittivity is a mean over directions, and the single index and the reflectance follow from the mean electronic permittivity. The principal indices are listed lowest first, and the birefringence is their spread.", "Tensors have x along a and y in the plane of a and b, and a Born tensor is that of the atom at its site's listed position, with a row for each direction of the field. An element's sites are numbered in the structure's order.", "The listed frequencies are harmonic, at Γ and transverse, with each degenerate set given once. Stability away from Γ wasn't calculated.", "The static permittivity is for a cell that keeps its shape, so it leaves out any part from a piezoelectric strain.", "The values leave out spin–orbit coupling."], "caution": "Some of these results are doubtful; see the notes after them.", "values": {"static_permittivity": 158, "electronic_permittivity": 37.3, "ionic_permittivity": 120, "refractive_index": 6.1, "principal_refractive_indices": [5.2, 6.42, 6.6], "birefringence": 1.4, "reflectance_below_the_gap": 0.516, "electronic_polarisability_Å3_per_formula_unit": 22.4, "static_permittivity_tensor": [[137, 0, 0], [0, 278, 0], [0, 0, 57.4]], "electronic_permittivity_tensor": [[43.6, 0, 0], [0, 41.2, 0], [0, 0, 27.0]], "born_charges_e": [{"site": "Ge1", "mean": 3.86, "tensor": [[4.11, 0, 0], [0, 2.05, -0.26], [0, 0.06, 5.4]]}, {"site": "Ge2", "mean": 5.75, "tensor": [[6.88, 0, 0], [0, 7.77, 0.22], [0, 0.49, 2.59]]}, {"site": "Te", "mean": -6.14, "tensor": [[-6.52, 0, 0], [0, -7.31, 0.43], [0, 0.18, -4.58]]}, {"site": "Se", "mean": -3.47, "tensor": [[-4.48, 0, 0], [0, -2.51, -0.3], [0, -0.44, -3.41]]}], "infrared_active_frequencies_cm-1": [22, 43, 46, 55, 60, 73, 78, 81, 94, 94, 95, 123, 152, 156, 172, 181, 205], "permittivity_that_each_adds": [1.28, 0.02, 73.3, 0.62, 0.01, 1.91, 11.9, 2.74, 18.6, 1.49, 0.1, 5.85, 1.54, 0.0, 0.01, 0.96, 0.01], "other_optical_frequencies_cm-1": [30, 40, 93, 101], "highest_polar_longitudinal_frequency_cm-1": 205}, "structure": {"cell": {"a": 4.072, "b": 4.213, "c": 11.829}, "sites": [["Ge", "2a", 0, 0.0604, 0], ["Ge", "2b", 0.5, 0.4622, 0.2355], ["Te", "2a", 0, 0.0589, 0.7636], ["Se", "2b", 0.5, 0.4644, 0.0196]], "relaxed_in": "r²SCAN+rVV10", "starting_structure": "a calculated one from the Alexandria database"}, "ground_state": {"method": "r²SCAN+rVV10", "program": "dft", "energy_above_hull_meV_per_atom": 66, "magnetic_order": "none"}, "notes_on_the_results": {"notes": ["The least direct gap is only 0.37 eV in r²SCAN, whose gaps are usually too narrow, so the electronic permittivity and the figures that follow from it may be too large. In our tests r²SCAN's ε∞ was 7% above measurement in GaAs, but 29% in Cu₂O, whose band edge has d states.", "Of the 120 that the ions add to the mean permittivity, 73.3 comes from the vibration at 46 cm⁻¹ (kinetic energy 63% Ge and 29% Te), 18.6 from that at 94 cm⁻¹ (58% Se and 41% Ge) and 11.9 from that at 78 cm⁻¹ (44% Te, 44% Ge and 12% Se). The lowest vibration that adds 0.1 or more is at 22 cm⁻¹ (60% Ge, 29% Se and 11% Te), and adds 1.28. The polar vibrations' mean frequency, weighted by what each adds and taken over inverse squares, is 53 cm⁻¹.", "The lowest optical vibration's kinetic energy is 60% Ge, 29% Se and 11% Te, and the highest one's 51% Ge and 49% Se.", "The remaining notes are on the crystal's structure and ground state.", "In r²SCAN+rVV10, a gap as narrow as this crystal's is often half the real one, or less."]}, "run_times": {"this_property": ["r²SCAN+rVV10 finite-difference Γ-point phonons with their ground state, 2 runs (8 atoms): 95 s (196 k-points) and 6.0 min (792 k-points) on 16 vCPUs (AMD EPYC).", "r²SCAN DFPT permittivity and Born charges with their ground state (8 atoms, 196 k-points, 2,166-point k-mesh for the density and further k-points of its own for the field's response): 2.2 min on 16 vCPUs (AMD EPYC).", "Together these used 2.6 vCPU-hours."]}}